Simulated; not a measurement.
{"formula": "Fe2Rh9Pd", "space_group": "P4/mmm", "property": "relaxed structure and formation energy", "method": {"name": "r²SCAN", "program": "dft", "known_error": "On magnetic metals in our tests, it missed measured formation enthalpies by 0.08 eV per atom and volumes by 2% on average. Its competing phases and elements may have used any of our builds. Put on one zero, their energies agreed within 0.13 meV per atom in nine of ten, but about one magnetic run in fifty ended in another state."}, "notes": ["A learned potential took the relaxation's first steps, and DFT finished it. No distortion of lower symmetry was looked for, except any that an order of spins or orbitals brings, so the crystal may be unstable against one.", "The hull is built from a list of measured and predicted phases of these elements, in the same method. Most of those were relaxed by a learned potential and then loosely by DFT, which in a few left the potential's cell as it was.", "In our tests the cohesive energies of 22 transition metals missed by 0.4 eV per atom on average, and a compound carries its elements' errors in proportion.", "The states at the Fermi level are averaged over about 0.1 eV.", "A label such as Rh1 counts that element's sites, in the structure's order.", "The formation energy is relative to ferromagnetic bcc Fe, fcc Rh and fcc Pd (ferromagnetic in r²SCAN, unlike the real metal; the moments lower that metal by about 10 meV per Pd atom).", "Our list of phases has no other structure of this formula, so none was compared.", "r²SCAN puts the magnetic metals Cr, Fe and Co too low in energy beside many of their compounds, so one that has been made can seem unstable, most of all where that element is among its competing phases. In our tests, the formation energies of CoSb, Co₂P, Zr₂Co, HfCo₂, FeGe, FeSi and Cr₃Si lay about 0.1 to 0.2 eV per atom above measured ones, but those of Pt's alloys with Cr or Fe (CrPt₃, FePt, FePt₃ and Fe₃Pt) lay about as far below.", "r²SCAN can give a metal moments that are too large, or that the real one lacks, and can choose the wrong order."], "values": {"formation_energy_eV_per_atom": -0.041, "energy_above_hull_meV_per_atom": 47, "cohesive_energy_eV_per_atom": 5.24, "band_gap_eV": 0.0, "states_at_fermi_level_per_eV_per_atom": 1.15, "unenhanced_sommerfeld_coefficient_mJ_per_K2_per_mol_of_atoms": 2.72, "density_g_per_cm3": 11.59, "volume_Å3_per_atom": 13.66, "magnetic_order": "antiferromagnetic", "kind_of_order_is_decided_in_this_method": true, "net_moment_μB_per_formula_unit": 0.0, "dimensions_of_bonding": 3, "is_polar": false, "nearest_neighbours_Å": {"Fe–Rh": 2.65, "Rh–Rh": 2.66, "Rh–Pd": 2.68}, "neighbours": {"Fe": "12 Rh (4 at 2.65, 4 at 2.67 and 4 at 2.68 Å) [cuboctahedron]", "Rh1": "4 Pd at 2.68 Å and 8 Rh at 2.73 Å [cuboctahedron]", "Rh2": "8 Rh (4 at 2.66 and 4 at 2.68 Å) and 4 Fe at 2.67 Å [cuboctahedron]", "Rh3": "8 Rh at 2.66 Å and 4 Fe at 2.68 Å [cuboctahedron]", "Rh4": "2 Fe at 2.65 Å, 8 Rh (2 at 2.66, 4 at 2.68 and 2 at 2.73 Å) and 2 Pd at 2.73 Å [cuboctahedron]", "Pd": "12 Rh (4 at 2.68 and 8 at 2.73 Å) [cuboctahedron]"}, "shortest_distances_of_other_pairs_Å": {"Fe–Fe": 3.77, "Pd–Pd": 3.8, "Fe–Pd": 3.81}, "lowest_mixture_of_other_formulas": [{"formula": "FeRh7", "space_group": "Fm-3m", "share_of_atoms": 0.809, "formation_energy_eV_per_atom": -0.065, "structure_is_from": "Alexandria"}, {"formula": "Fe2Pd7", "space_group": "Fmmm", "share_of_atoms": 0.107, "formation_energy_eV_per_atom": -0.157, "structure_is_by_analogy": true}, {"formula": "FeRh", "space_group": "Pm-3m", "share_of_atoms": 0.083, "formation_energy_eV_per_atom": -0.235, "structure_is_from": "the Materials Project"}], "energy_above_that_mixture_meV_per_atom": 47}, "structure": {"cell": {"a": 3.795, "c": 11.381}, "sites": [["Fe", "2g", 0, 0, 0.3344], ["Rh", "1c", 0.5, 0.5, 0], ["Rh", "2e", 0, 0.5, 0.5], ["Rh", "2h", 0.5, 0.5, 0.3357], ["Rh", "4i", 0, 0.5, 0.1719], ["Pd", "1a", 0, 0, 0]], "relaxed_in": "r²SCAN", "before_relaxation": {"source": "a calculated one from the Alexandria database", "space_group": "P4/mmm", "cell": {"a": 3.833, "c": 11.446}, "sites": [["Fe", "2g", 0, 0, 0.3342], ["Rh", "1c", 0.5, 0.5, 0], ["Rh", "2e", 0, 0.5, 0.5], ["Rh", "2h", 0.5, 0.5, 0.335], ["Rh", "4i", 0, 0.5, 0.1724], ["Pd", "1a", 0, 0, 0]]}}, "run_times": {"relaxation_and_ground_state": ["The learned potential PET-OMat, first guess at the structure, which DFT may not use (12 atoms): 9 s on 4 vCPUs (AMD EPYC).", "r²SCAN single point, 5 runs (12 atoms): from 10 s (288 k-points, light settings) to 23 s (288 k-points, spin-polarised, light settings) on 4 vCPUs (AMD EPYC), summing to 89 s.", "r²SCAN single point, 12 runs (spin-polarised): from 8 s to 57 s (both of those: 24 atoms, 144 k-points, light settings) on 16 vCPUs, summing to 4.2 min.", "r²SCAN relaxation, 4 runs (12 atoms, spin-polarised): from 12 s (256 k-points, 5 steps) to 51 s (486 k-points, 4 steps) on 16 vCPUs, summing to 1.9 min.", "r²SCAN single point with band energies (12 atoms, 486 k-points, bands at 126 k-points, spin-polarised): 61 s on 16 vCPUs (Intel Xeon).", "Together these used 2.0 vCPU-hours."]}}